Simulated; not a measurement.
{"formula": "Y2FeCo3", "space_group": "P6_3/mmc", "property": "optical response and colour of a metal", "method": {"name": "r²SCAN", "program": "dft", "known_error": "In our tests on 21 metals, its reflectance near 633 nm missed the measured one by 4 percentage points in the median, but by 19 to 28 in copper, TiN and AuAl₂, and in an earlier test by 38 in VN."}, "notes": ["The spectrum is that of independent particles, without local fields or spin–orbit coupling. The free electrons' damping isn't calculated, but taken as 0.1 eV. The transitions between bands are smeared by 0.1 eV, and their lifetimes, which would smooth peaks and dips, are left out.", "A reflectance is a flat surface's at normal incidence, and the colour is that of its mirror reflection in daylight. They and ε are means over polarisations. The film is free-standing and has that mean ε, and the sunlight is AM1.5G. The sphere is far smaller than the wavelength, and a value for a range is a mean over photon energy.", "These are the figures of the magnetic order that is given, and can change much with that order. The plasma energy and colour can be far off if the moments are false.", "The lowest plasmon is taken as the first energy at which ε₁ rises through zero with an ε₂ under 2, or under 5 if that zero is sharp. The strongest peak of energy loss can lie far higher. Over 8 eV ε₁ often grazes zero, so the plasmon can be many eV wide, and another zero could have counted. Its energy hasn't been tested against measurement.", "The remaining notes are on the crystal's structure and ground state.", "r²SCAN puts the magnetic metals Cr, Fe and Co too low in energy beside many of their compounds, so one that has been made can seem unstable, most of all where that element is among its competing phases.", "r²SCAN can give a metal moments that are too large, or that the real one lacks, and can choose the wrong order."], "structure": {"cell": {"a": 5.193, "c": 8.19}, "sites": [["Y", "4f", "1/3", "2/3", 0.0603], ["Fe", "2a", 0, 0, 0], ["Co", "6h", 0.8341, 0.6682, 0.25]], "relaxed_in": "r²SCAN", "starting_structure": "a calculated one from the Alexandria database"}, "values": {"unscreened_plasma_energy_of_free_electrons_eV": 3.11, "least_unscreened_plasma_energy_over_polarisations_eV": 2.94, "polarisation_of_plasmon_and_onset": "along c", "lowest_plasmon_eV": 14.75, "interband_onset_eV": null, "reflectance_percent": {"450 nm": 54, "550 nm": 54, "633 nm": 59, "650 nm": 59}, "permittivity_at_633_nm": {"ε1": -4.0, "ε2": 23}, "interband_ε2": {"0.5 eV": 61, "0.75 eV": 44, "1 eV": 43, "1.25 eV": 37, "1.5 eV": 31, "2 eV": 22, "3 eV": 15, "5 eV": 7.0}, "plasmonic_quality_−ε1/ε2_at_633_nm": 0.17, "colour_CIELAB": {"L*": 79, "a*": 3, "b*": 2, "C*": 3}, "sunlight_absorbed_by_an_opaque_piece_percent": 40, "daylight_through_a_10_nm_film_percent": 23, "width_of_hyperbolic_range_eV": 0.0, "absorption_of_a_small_sphere_in_water_um2_per_um3": {"400 to 700 nm": 15, "700 to 1350 nm": 4.4}, "mean_interband_ε2_from_800_to_2500_nm": 42}, "ground_state": {"method": "r²SCAN", "program": "dft", "energy_above_hull_meV_per_atom": 83, "magnetic_order": "ferromagnetic"}, "notes_on_the_results": {"notes": ["The free electrons' plasma energy is 3.11 eV (2.9 across c and 3.4 along c). The plasmon is given for light polarised along c, where the crystal conducts best. That polarisation's ε₁ first rises through zero at 0.68 eV, but with an ε₂ of 46 that is too damped to count as a plasmon. The lowest zero that is sharp, or has little loss, is the plasmon at 14.75 eV.", "For light polarised along c, the ε₂ of the transitions between bands is already over 1 at 0.3 eV, the lowest energy that is looked at, so no onset is given. A clear window, in which it stays under 1 just above the plasmon, is looked for only where the plasmon lies under 5 eV.", "At 633 nm, depending on the polarisation, it reflects 61% across c and 56% along c, a contrast of 5 points.", "The absorption of a small sphere of it in water has no strong, clear peak between 0.5 and 5 eV, but rises to 75 μm² per μm³ by 5 eV. The sphere's plasmon needs ε₁ near −3.5 and a small ε₂.", "From 2.14 eV to 2.52 eV, ε₁ is negative for one polarisation and positive for another, and that is the widest of several such stretches. But to count as hyperbolic it has to be larger in size than ε₂ in both, and no such range is 0.05 eV wide. Within that stretch it comes nearest at 2.36 eV, where ε is −3.3 + 17i across c and 3.9 + 20i along c.", "The remaining notes are on the crystal's structure and ground state.", "Another structure of this formula, one built by analogy with a form of Tb₂FeCo₃, in space group R-3m, lies 21 meV per atom below the crystal."]}, "run_times": {"this_property": ["r²SCAN single point with independent-particle optics (12 atoms, 600 k-points, 215 bands, k·p interpolation between the k-points, spin-polarised): 95 s on 16 vCPUs (AMD EPYC)."]}}